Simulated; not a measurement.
{"formula": "SrLaIrO6", "space_group": "P-31c", "property": "plasma frequency and Fermi velocity", "method": {"name": "r²SCAN", "program": "The DFT code and BoltzTraP2 26.3.1", "known_error": "In our tests on 28 metals, its plasma frequencies missed the measured ones by 13% in the median and were mostly too high, most of all in the magnets Fe and FeSn, at 1.7 and 2.6 times the measured."}, "notes": ["The sums over the Fermi surface are at 300 K, without spin–orbit coupling. The plasma frequency is Drude's, unscreened. All electrons are taken to have one mean free path λ, which isn't calculated. Correlations that make electrons heavier are left out.", "These are the figures of the magnetic order that is given, and can change much with that order.", "The remaining notes are on the crystal's structure and ground state.", "Without a U, r²SCAN can turn an insulating oxide or halide with moments into a metal.", "The magnetic orders were compared without spin–orbit coupling, which is strong on Ir, and can change which is lowest.", "r²SCAN can give a metal moments that are too large, or that the real one lacks, and can choose the wrong order."], "caution": "Some of these results are doubtful; see the notes after them.", "structure": {"cell": {"a": 5.804, "c": 9.587}, "sites": [["Sr", "2b", 0, 0, 0], ["La", "2c", "1/3", "2/3", 0.25], ["Ir", "2d", "2/3", "1/3", 0.25], ["O", "12i", 0.0625, 0.3958, 0.6387]], "relaxed_in": "r²SCAN", "starting_structure": "a calculated one from the Alexandria database"}, "values": {"plasma_frequency_eV": 0.96, "rms_fermi_velocity_1e5_m_per_s": 1.12, "resistivity_times_mean_free_path_1e-16_ohm_m2": 62.8, "lowest_plasma_frequency_eV": 0.77, "highest_plasma_frequency_eV": 1.27, "resistivity_times_mean_free_path_along_best_axis_1e-16_ohm_m2": 37.3, "resistivity_times_mean_free_path_along_worst_axis_1e-16_ohm_m2": 95.7, "spin_polarisation_of_current_percent": 100}, "ground_state": {"method": "r²SCAN", "program": "dft", "energy_above_hull_meV_per_atom": 125, "magnetic_order": "ferromagnetic"}, "notes_on_the_results": {"notes": ["The plasma frequency is 0.77 eV in the ab plane and 1.27 along c, with a root mean square of 0.96.", "The resistivity times λ is 95.7 × 10⁻¹⁶ Ω m² in the ab plane and 37.3 along c, with a harmonic mean of 62.8.", "The mean plasma frequency is 0.96 eV for the majority spin and 0.00 eV for the minority spin, which add in squares. In these sums the two spins have 0.44 and 0.00 states per eV and atom. With one relaxation time, the current's spin polarisation is 100%, in favour of the majority spin.", "A check of the slopes at some points suggests that the interpolation makes the plasma frequency about 5% too low."]}, "run_times": {"this_property": ["r²SCAN single point with band energies, 37 runs (18 atoms, 320 k-points, spin-polarised): from 37 s (bands at 84 k-points) to 95 s (bands at 631 k-points) on 16 vCPUs (AMD EPYC), summing to 44 min.", "BoltzTraP2, band interpolation and Boltzmann transport, 4 runs (18 atoms): from 3 s (7 bands, 84 irreducible k-points) to 14 s (8 bands, 1,586 irreducible k-points) on 4 vCPUs (AMD EPYC), summing to 25 s.", "BoltzTraP2, band interpolation and Boltzmann transport, 2 runs (18 atoms, 8 bands): 45 s (4,497 irreducible k-points) and 5.2 min (11,984 irreducible k-points) on 32 vCPUs.", "Together these used 15 vCPU-hours."]}}